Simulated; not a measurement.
{"formula": "Ag2CuIBr2", "space_group": "Cmc2_1", "property": "relaxed structure and formation energy", "method": {"name": "r²SCAN+rVV10", "program": "dft"}, "notes": ["A learned potential took the relaxation's first steps, and DFT finished it. No distortion of lower symmetry was looked for, except any that an order of spins or orbitals brings, so the crystal may be unstable against one.", "The values with spin–orbit coupling rest on a further run, with no atom moved. All the others leave it out.", "The hull is built from a list of measured and predicted phases of these elements, in the same method. Most of those were relaxed by a learned potential and then loosely by DFT, which in a few left the potential's cell as it was.", "In our tests the cohesive energies of 22 transition metals missed by 0.4 eV per atom on average, and a compound carries its elements' errors in proportion.", "The formation energy is relative to fcc Ag, fcc Cu, solid I₂ and solid Br₂.", "Our list of phases has no other structure of this formula, so none was compared.", "r²SCAN binds monovalent Cu in halides too weakly against divalent Cu and the metal, by 0.3 to 0.5 eV for each Cu atom in our tests against measurement. So it makes the real CuCl, CuBr and CuI unstable, and halides with less Cu too stable.", "r²SCAN+rVV10 puts Cu's and Ag's filled d levels too high, so such a compound's gap is typically 1 to 2 eV too narrow, and can close."], "values": {"formation_energy_eV_per_atom": -0.303, "energy_above_hull_meV_per_atom": 52, "cohesive_energy_eV_per_atom": 2.78, "band_gap_eV": 1.1, "gap_is_direct": true, "least_direct_gap_eV": 1.1, "density_g_per_cm3": 5.52, "volume_Å3_per_atom": 28.39, "magnetic_order": "none", "formation_energy_with_spin_orbit_eV_per_atom": -0.294, "band_gap_with_spin_orbit_eV": 1.03, "least_direct_gap_with_spin_orbit_eV": 1.03, "dimensions_of_bonding": 3, "is_polar": true, "nearest_neighbours_Å": {"Cu–Br": 2.44, "Cu–I": 2.57, "Ag–Br": 2.67}, "neighbours": {"Ag": "3 Br (1 at 2.67, 1 at 2.70 and 1 at 2.73 Å) and 1 I at 2.79 Å [AgBr₃I tetrahedron, angles 103 to 117°]", "Cu": "2 Br at 2.44 Å and 2 I at 2.57 and 2.58 Å [CuBr₂I₂ tetrahedron]", "I": "2 Cu at 2.57 and 2.58 Å and 2 Ag at 2.79 Å", "Br": "1 Cu at 2.44 Å and 3 Ag (1 at 2.67, 1 at 2.70 and 1 at 2.73 Å)"}, "lowest_mixture_of_other_formulas": [{"formula": "AgBr", "space_group": "Fm-3m", "share_of_atoms": 0.667, "formation_energy_eV_per_atom": -0.436, "structure_is_from": "the Materials Project"}, {"formula": "Cu4I5", "space_group": "I-4", "share_of_atoms": 0.3, "formation_energy_eV_per_atom": -0.215, "structure_is_from": "OQMD"}, {"formula": "Cu", "share_of_atoms": 0.033}], "energy_above_that_mixture_meV_per_atom": 52}, "structure": {"cell": {"a": 12.59, "b": 7.553, "c": 7.166}, "sites": [["Ag", "8b", 0.1609, 0.169, 0], ["Cu", "4a", 0, 0.3281, 0.4656], ["I", "4a", 0, 0.3598, 0.8241], ["Br", "8b", 0.1595, 0.1678, 0.373]], "relaxed_in": "r²SCAN+rVV10", "before_relaxation": {"source": "a calculated one from the Alexandria database", "space_group": "Cmc2_1", "cell": {"a": 13.09, "b": 7.658, "c": 7.225}, "sites": [["Ag", "8b", 0.1642, 0.1695, 0], ["Cu", "4a", 0, 0.3298, 0.477], ["I", "4a", 0, 0.3553, 0.8395], ["Br", "8b", 0.1572, 0.1729, 0.3802]]}}, "notes_on_the_results": {"notes": ["Through its 1 I and 3 Br, Ag shares corners with 7 Ag (Ag–I/Br–Ag 93 to 110°) and 5 Cu. Through its 2 I and 2 Br, Cu shares corners with 10 Ag and 2 Cu (Cu–I–Cu 119°).", "No lower state came from starting with parallel or opposed spins.", "The band gap is direct, at Γ."], "on_the_method": {"known_error": "On compounds with a large volume per atom in our tests, it missed measured formation enthalpies by 0.06 eV per atom and volumes by 1.7% on average. Its competing phases and elements may have used any of our builds. Put on one zero, their energies agreed within 0.13 meV per atom in nine of ten, but about one magnetic run in fifty ended in another state."}}, "run_times": {"relaxation_and_ground_state": ["The learned potential PET-MAD, first guess at the structure, which DFT may not use (12 atoms): 13 s on 4 vCPUs (Intel Xeon).", "r²SCAN+rVV10 single point, 5 runs (12 atoms): from 13 s (16 k-points, light settings) to 54 s (120 k-points) on 4 vCPUs (Intel Xeon), summing to 2.4 min.", "r²SCAN+rVV10 relaxation (12 atoms, 36 k-points, 6 steps): 17 s on 16 vCPUs (Intel Xeon).", "r²SCAN+rVV10 single point with band energies (12 atoms, 36 k-points, bands at 51 k-points): 10 s on 16 vCPUs (Intel Xeon).", "r²SCAN+rVV10 single point with band energies (12 atoms, 36 k-points, bands at 4 k-points): 17 s on 4 vCPUs (Intel Xeon).", "r²SCAN+rVV10+SOC single point with band energies (12 atoms, 16 k-points, bands at 9 k-points): 23 s on 16 vCPUs (Intel Xeon).", "Together these used 25 vCPU-minutes."]}}